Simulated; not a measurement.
{"formula": "NpH3CPO5", "space_group": "P-1", "property": "refractive index and optical absorption", "method": {"name": "r²SCAN+rVV10 by independent particles, moved to HSE06's gap, without excitons, local fields, phonons or spin–orbit coupling", "program": "dft", "known_error": "We have no test on magnets, and in our tests on 54 other crystals with direct gaps over 1.2 eV, it missed the refractive index measured below the gap by 3% on average."}, "notes": ["Spin–orbit coupling, which is left out, splits a partly filled f shell, and may change the gap and this spectrum markedly.", "The onsets share the error of HSE06's gap. We have no test on such magnets, and in our tests on four magnetic dioxides of actinides HSE06 missed the measured gap by 0.3 eV on average.", "Coordinates of k are in the reciprocal axes of the conventional cell.", "The remaining notes are on the crystal's structure and ground state.", "A partly filled 5f shell has several states in r²SCAN, and a calculation can end in one that is up to 0.1 eV per atom above the lowest, with another gap and another ranking of the magnetic orders.", "The ground state's moments on neptunium are the spins alone, without the orbital moments that spin–orbit coupling brings. The real moments on neptunium, and their order, may be quite different, or they may vanish.", "r²SCAN puts the filled 5f levels of neptunium too high and the empty ones too low, so the real gap may be much wider than r²SCAN's, as it was by 1.5 to 2 eV in our tests of three dioxides.", "With spin–orbit coupling a gap in r²SCAN+rVV10 is usually too narrow, so it needn't be nearer the real one than the gap without.", "r²SCAN+rVV10 can choose the wrong magnetic order, or give one to a crystal that really has none."], "caution": "Some of these results are doubtful; see the notes after them.", "values": {"refractive_index_at_long_wavelengths": 1.66, "electronic_permittivity": 2.77, "refractive_index_at_589_nm": 1.69, "refractive_index_at_589_nm_by_polarisation": {"at 12° from c": 1.64, "at 14° from b": 1.66, "nearly perpendicular to the bc plane": 1.75}, "birefringence_at_long_wavelengths": 0.117, "birefringence_at_589_nm": 0.111, "abbe_number": 44, "onset_of_direct_absorption_at_1_per_μm_eV": 4.18, "onset_above_band_gap_eV": 0.5, "onset_of_direct_absorption_at_10_per_μm_eV": 5.19, "direct_absorption_at_589_nm_per_μm": 0, "efficiency_of_an_ideal_solar_cell_0.5_μm_thick_by_direct_absorption_percent": 0.0}, "structure": {"cell": {"a": 6.244, "b": 6.67, "c": 7.059, "alpha": 90.68, "beta": 100.65, "gamma": 97.5}, "sites": [["Np", "2i", 0.0222, 0.3541, 0.253], ["H", "2i", 0.4081, 0.0831, 0.6895], ["H", "2i", 0.4194, 0.1219, 0.9415], ["H", "2i", 0.4529, 0.3334, 0.7942], ["C", "2i", 0.3677, 0.1806, 0.7993], ["P", "2i", 0.0806, 0.1905, 0.7594], ["O", "2i", 0.014, 0.3168, 0.5809], ["O", "2i", 0.026, 0.32, 0.923], ["O", "2i", 0.0511, 0.0197, 0.2592], ["O", "2i", 0.2642, 0.7013, 0.7983], ["O", "2i", 0.308, 0.4112, 0.3048]], "relaxed_in": "r²SCAN+rVV10", "starting_structure": "a measured one from the Crystallography Open Database"}, "ground_state": {"method": "r²SCAN+rVV10", "program": "dft", "energy_above_hull_meV_per_atom": 210, "magnetic_order": "antiferromagnetic"}, "notes_on_the_results": {"notes": ["Every transition is moved up by 2.59 eV, which makes the least direct gap 3.68 eV, as in HSE06. That is also its band gap.", "The transition across r²SCAN+rVV10's least direct gap, at the zone-boundary point k = (0.5, 0, 0), is forbidden or nearly so: its Kane energy 2|p|²/m is under 0.01 eV. No transition at that point up to 3.0 eV higher has a mean Kane energy of 1 eV.", "Direct absorption that is under 1 per μm, but can still matter in a thick piece, begins at the least direct gap of 3.68 eV.", "Some polarisation reaches 1 per μm at 4.16 eV, but from 4.41 to 4.96 eV none does, and only at 5.53 eV do they all. The first polarisation lies along c and the last perpendicular to the bc plane, 90° apart. In between, the strongest absorption falls back to 0.00 per μm, at 4.63 eV.", "Up to 11 eV, the mean ε₂, smoothed, has peaks of 1.8 at 6.0 eV, 0.89 at 7.9 eV, 0.87 at 8.3 eV and 2.3 at 9.9 eV.", "The shift exceeds the gap that it corrects, so the strength of the absorption near the edge is uncertain. Where that absorption is strong, the index is uncertain too, even at long wavelengths. In a magnet one shift for all transitions is crude, and those within an ion's own shell, which colour many such crystals, are missing. Local fields would lower the index and the absorption most for light polarised perpendicular to its layers. In our tests on four layered semiconductors, that index less the one within the layers was 0.2 to 0.6 too high, so a large birefringence may be half the real one, and a small one many times too small or of the wrong sign. With Np, spin–orbit coupling could lower the edge by anything from almost nothing to about 1.2 eV, depending on which states form it. If p, d or f levels of Np form a band edge, spin–orbit coupling mixes them, which can brighten a weak or forbidden transition, though not one that parity forbids, and can shrink the spread between polarisations. r²SCAN+rVV10 misplaces the f levels of Np, so the transitions from or to them are unreliable.", "A weaker band lies below the main absorption, and the onset at 1 per μm may be either's."]}, "run_times": {"this_property": ["HSE06 single point with band energies, 2 runs (22 atoms, 36 k-points, bands at 7 k-points, spin-polarised): 6.6 to 7.8 min each on 16 vCPUs (AMD EPYC).", "PBEsol+U single point, 2 runs (22 atoms, 12 k-points, spin-polarised): 16 to 27 s each on 4 vCPUs (AMD EPYC).", "PBEsol+U search for the lowest filling of the orbitals (22 atoms, 12 k-points, spin-polarised, light settings): 89 s on 4 vCPUs (AMD EPYC).", "r²SCAN+rVV10 single point with independent-particle optics, 2 runs (22 atoms, 144 k-points, spin-polarised): 2.4 min (1 k-point for the optics, 53 empty bands) and 15 min (87 empty bands) on 16 vCPUs (AMD EPYC).", "Together these used 8.6 vCPU-hours."]}}